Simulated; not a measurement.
{"formula": "CdS", "space_group": "F-43m", "property": "sound speeds, the Debye temperature, and rough estimates of the thermal conductivity", "method": {"name": "Christoffel's equation for sound, starting from the crystal as relaxed in vdW-DF2", "program": "VASP 6.6.1", "run_in": "vdW-DF2", "by_quantity": ["Debye temperature, longitudinal speed of sound, transverse speed of sound: vdW-DF2, from the elastic constants"], "in_general": "The elastic constants, from strained cells in the ground state's own method, give the speeds and the Debye temperature. Cahill's model gives the conductivity of a glass, and Slack's formula a rough one for the crystal, with no scattering calculated and the anharmonicity guessed from Poisson's ratio. In our test on 51 measured crystals, with r²SCAN's elastic constants, Slack's was typically off by a factor of 2.6, either way. The ground state's own program gives the stresses. Our own scripts fit the elastic constants to them, and apply the published formulas."}, "values": {"longitudinal_sound_speed_of_a_polycrystal_in_km/s": 3.93, "shear_sound_speed_of_a_polycrystal_in_km/s": 1.88, "Debye_mean_of_the_sound_speeds_in_km/s": 2.09, "highest_sound_speed_in_any_direction_in_km/s": 4.21, "lowest_sound_speed_in_any_direction_in_km/s": 1.4, "acoustic_impedance_of_a_polycrystal_in_MRayl": 16.9, "Debye_temperature_from_the_elastic_constants_in_K": 205, "least_lattice_thermal_conductivity_at_300_K_by_Cahill's_model_in_W/(m_K)": 0.45, "lattice_thermal_conductivity_at_300_K_by_Slack's_formula_in_W/(m_K)": 2.6}, "structure": {"cell": {"a": 6.068}, "sites": [["Cd", "4a", 0, 0, 0], ["S", "4c", 0.25, 0.25, 0.25]], "relaxed_in": "vdW-DF2", "starting_structure": "a measured one from the Crystallography Open Database"}, "notes_on_the_results": {"notes": ["Sound, from the elastic constants by VASP's vdW-DF2: in a polycrystal 3.93 km/s lengthwise and 1.88 in shear, from a bulk modulus of 46.2 GPa, a shear modulus of 15.2 GPa and a density of 4.30 g/cm³. Its acoustic impedance is 16.9 MRayl.", "The three waves' speeds in km/s are 3.66, 2.29 and 2.29 along a. Over all directions they range from 1.40 to 4.21.", "Debye temperature: 205 K, from a mean speed of 2.09 km/s, which is over the single crystal's directions and weights the slowest waves most.", "Cahill's model gives 0.45 W/(m K) at 300 K for the conductivity that its lattice would have as a glass, which is roughly the least that it could have.", "Slack's formula gives 2.6 W/(m K) at 300 K, for 2 atoms in the primitive cell and a Grüneisen parameter of 2.15, which is only guessed from Poisson's ratio, 0.35. No scattering of phonons was calculated."]}, "run_times": {"this_calculation": ["The learned potential PET-OMat, finite-difference Hessian to precondition DFT's relaxation, 2 runs (2 atoms): 9 s each on 4 vCPUs (AMD EPYC).", "VASP, vdW-DF2 relaxation in a fixed cell for the elastic constants, 2 runs (2 atoms, 1,024 k-points, 3 steps): 54 to 71 s each on 16 vCPUs (AMD EPYC).", "Together these used 35 vCPU-minutes."]}}